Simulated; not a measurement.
{"formula": "BaPd(IO3)4", "space_group": "P1", "property": "relaxed structure and ground state", "method": {"name": "r²SCAN+rVV10", "program": "dft", "spin_orbit_shift_from": {"band gap": "r²SCAN+rVV10+SOC", "formation energy": "r²SCAN+rVV10+SOC"}, "in_general": "The crystal is relaxed with density functional theory in a plane-wave PAW code, using r²SCAN+rVV10, with spin. That is r²SCAN, a meta-GGA functional, with the nonlocal rVV10 term for dispersion forces. DFT starts from a learned potential's guess (PET-MAD or PET-OMat) where that lies near the starting structure, and from the starting structure too where the guess goes far. A few collinear magnetic orders are tried wherever a moment survives, and the relaxation keeps the starting symmetry unless such an order lowers it. All this is at 0 K, for perfectly ordered crystals, without zero-point energy, spin–orbit coupling or a Hubbard U."}, "values": {"volume_Å3_per_atom": 16.0, "density_g_per_cm3": 5.44, "formation_energy_eV_per_atom": -0.782, "cohesive_energy_eV_per_atom": 3.38, "band_gap_eV": 2.34, "least_direct_gap_eV": 2.43, "formation_energy_with_spin_orbit_eV_per_atom": -0.769, "band_gap_with_spin_orbit_eV": 2.23, "magnetic_order": "none"}, "structure": {"cell": {"a": 5.67, "b": 7.26, "c": 7.997, "alpha": 105.63, "beta": 93.33, "gamma": 112.55}, "sites": [["Ba", "1a", 0.0089, 0.0011, -0.0057], ["Pd", "1a", 0.2079, 0.9969, 0.4781], ["I", "1a", 0.302, 0.6826, 0.6839], ["I", "1a", 0.3166, 0.6488, 0.1727], ["I", "1a", 0.6195, 0.3435, 0.8468], ["I", "1a", 0.6822, 0.3126, 0.3433], ["O", "1a", 0.0371, 0.3969, 0.1032], ["O", "1a", 0.0679, 0.7698, 0.5918], ["O", "1a", 0.1069, 0.7931, 0.2342], ["O", "1a", 0.1613, 0.6786, 0.8832], ["O", "1a", 0.284, 0.2047, 0.7176], ["O", "1a", 0.3329, 0.224, 0.3625], ["O", "1a", 0.4431, 0.6596, 0.3898], ["O", "1a", 0.4944, 0.3267, 0.0507], ["O", "1a", 0.5731, 0.9386, 0.7742], ["O", "1a", 0.6332, 0.6017, 0.8663], ["O", "1a", 0.675, 0.0615, 0.2191], ["O", "1a", 0.8132, 0.3272, 0.5621]], "relaxed_in": "r²SCAN+rVV10", "starting_structure": "a measured one from the Crystallography Open Database", "before_relaxation": {"space_group": "P1", "cell": {"a": 5.753, "b": 7.33, "c": 8.119, "alpha": 105.49, "beta": 94.39, "gamma": 112.42}, "sites": [["Ba", "1a", 0, 0, 0], ["Pd", "1a", 0.2128, 0.9973, 0.4757], ["I", "1a", 0.2985, 0.6913, 0.6889], ["I", "1a", 0.3077, 0.6441, 0.1756], ["I", "1a", 0.6072, 0.3428, 0.8489], ["I", "1a", 0.6821, 0.307, 0.3455], ["O", "1a", 0.0314, 0.3975, 0.0949], ["O", "1a", 0.0744, 0.7745, 0.5884], ["O", "1a", 0.1074, 0.7906, 0.2329], ["O", "1a", 0.1694, 0.6942, 0.8845], ["O", "1a", 0.2884, 0.212, 0.7066], ["O", "1a", 0.3424, 0.2166, 0.3568], ["O", "1a", 0.4244, 0.6466, 0.3865], ["O", "1a", 0.4844, 0.3097, 0.0453], ["O", "1a", 0.5784, 0.938, 0.7711], ["O", "1a", 0.6264, 0.6029, 0.8772], ["O", "1a", 0.6944, 0.0628, 0.227], ["O", "1a", 0.8134, 0.3406, 0.5641]]}}, "measured": ["Measured at an unlisted temperature: a = 5.753 Å, b = 7.330 Å, c = 8.119 Å, α = 105.49°, β = 94.39° and γ = 112.42° (Sun et al., Inorganic Chemistry, 2010; COD 4316840). The relaxed volume is 3.6% smaller. In the measured cell, the relaxed fractional coordinates put every atom within 0.13 Å of its measured place."], "notes_on_the_results": {"notes": ["Relaxed BaPd(IO₃)₄: space group P1, 18 atoms in the primitive cell, 16.00 Å³ per atom, 5.44 g/cm³", "Neighbours: Ba has 10 O at 2.71 to 3.31 Å [2 more O at 3.86 to 3.90 Å]. Pd has 4 O (1 at 1.99, 1 at 2.00 and 2 at 2.02 Å) [PdO₄ square, angles 86 to 94°]. I1, I2, I3 and I4 have 3 O at 1.81 to 1.87 Å [IO₃ trigonal pyramid]. O1, O4, O8, O9, O10 and O11 have 1 I at 1.81 to 1.83 Å and 1 Ba at 2.71 to 2.77 Å. O2, O5 and O6 have 1 I at 1.86 to 1.87 Å, 1 Pd at 1.99 to 2.02 Å (I–O–Pd 114 to 120°) and 1 Ba at 3.03 to 3.31 Å. O3 has 1 I at 1.87 Å, 1 Pd at 2.00 Å (I–O–Pd 116°) and 1 Ba at 2.89 Å. O7 and O12 have 1 I at 1.81 to 1.82 Å. The shortest Ba–Pd distance is 3.98 Å.", "Formation energy: −0.782 eV per atom, from bcc Ba (space group Im-3m), fcc Pd (space group Fm-3m, ferromagnetic in r²SCAN+rVV10, unlike the real metal; the moments lower it by about 10 meV per atom), solid I₂ (space group Cmce) and O₂ molecules.", "Magnetism: no moments survive from a start with parallel spins.", "Band gap (r²SCAN+rVV10): 2.34 eV, indirect, from the zone-boundary point k = (0, 0, 0.5) to a point near k = (0.11, 0.39, −0.33). The least direct gap is 2.43 eV, at a point near k = (−0.45, 0.15, 0.49). Here k is in the reciprocal axes of the conventional cell.", "Band gap in r²SCAN+rVV10, with spin–orbit coupling: 2.23 eV, against 2.34 eV without it. With it the least direct gap is 2.34 eV.", "In r²SCAN+rVV10 the coupling raises the formation energy by 0.013 eV per atom, to −0.769."]}, "run_times": {"this_calculation": ["r²SCAN+rVV10 single point, 2 runs (18 atoms): 11 s (36 k-points, spin-polarised) and 15 s (140 k-points) on 16 vCPUs (AMD EPYC).", "r²SCAN+rVV10 single point (18 atoms, 24 k-points): 16 s on 4 vCPUs (Intel Xeon).", "r²SCAN+rVV10 relaxation (18 atoms, 36 k-points, 9 steps): 32 s on 16 vCPUs (Intel Xeon).", "r²SCAN+rVV10 single point with band energies, 3 runs (18 atoms, 48 k-points): from 8 s (bands at 15 k-points) to 32 s (bands at 143 k-points) on 16 vCPUs, summing to 53 s.", "r²SCAN+rVV10+SOC single point with band energies, 2 runs (18 atoms, 24 k-points): 17 s (with a search for the band edges over many further k-points) and 39 s (bands at 16 k-points) on 16 vCPUs.", "Together these used 46 vCPU-minutes."]}}